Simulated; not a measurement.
{"formula": "Sr2Ge", "space_group": "Pnma", "property": "Bader charges", "method": {"name": "r²SCAN, with Bader's analysis of the density", "program": "our DFT code", "known_error": "In our tests on over 100 crystals, our DFT code's and VASP's mean charges of an element differed by 0.01 e in the median, and by about 0.3 e at most, in perchlorates, where our DFT code's match a calculation with all the electrons."}, "notes": ["A Bader charge is not an oxidation state: in a salt it's usually smaller, and in an alloy it also counts how the atoms share the space.", "Our own script averages the atoms' charges, and gives any maximum of the density on a bond between two like atoms of a non-metal or metalloid to those atoms."], "structure": {"cell": {"a": 8.158, "b": 5.163, "c": 9.598}, "sites": [["Sr", "4c", 0.0178, 0.25, 0.1733], ["Sr", "4c", 0.1503, 0.25, 0.5791], ["Ge", "4c", 0.2532, 0.25, 0.8992]], "relaxed_in": "r²SCAN", "starting_structure": "a measured one from the Crystallography Open Database"}, "values": {"mean_charges_e": {"Sr": 1.26, "Ge": -2.52}, "mean_basin_volumes_Å3": {"Sr": 23.4, "Ge": 54.2}}, "ground_state": {"method": "r²SCAN", "program": "our DFT code", "energy_above_hull_meV_per_atom": 0, "magnetic_order": "none"}, "notes_on_the_results": {"notes": ["The remaining notes are on the crystal's structure and ground state.", "At its size, the gap in r²SCAN is typically 20 to 40% too narrow, by our tests, and can be under half the real one."]}, "run_times": {"this_property": ["Our DFT code, r²SCAN single point with Bader charges (12 atoms, 108 k-points): 15 s on 4 vCPUs (AMD EPYC)."]}}